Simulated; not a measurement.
{"formula": "La4SnCBi", "space_group": "Cmcm", "property": "Mössbauer parameters", "of": {"nucleus": "119Sn"}, "method": {"name": "r²SCAN", "program": "dft", "known_error": "In our tests its isomer shifts missed 27 measured ones by 0.12 mm/s on average, and its splittings were typically a quarter off, and too large for tin(II)."}, "notes": ["The parameters are for atoms at rest. Velocities are for the γ ray of 23.87 keV. The splitting has the sign of eQVzz, for the excited level's tabulated quadrupole moment Q of −132 mb (Stone, IAEA, INDC(NDS)-0833, 2021).", "The hyperfine field rests on the calculated magnetic order, leaves out its orbital and dipolar parts, and isn't given as a value. At Sb in Pd₂MnSb it was 15% too large (Phys. Rev. C 13, OSTI 7362589).", "The isomer shift is against CaSnO₃ or SnO₂, from the density at the nucleus by a straight line that is fitted to the measured shifts of 27 sites. How well it ranks similar crystals hasn't been tested.", "Spin–orbit coupling is left out, which can move the gradients at and beside Sn and Bi. In our tests it moved some heavy elements' by next to nothing, and Bi's in Bi₂Se₃ by over half.", "The gradients are those of the magnetic state, whose order, uneven filling of the orbitals or slight distortion can give a site a gradient or an asymmetry that the structure's symmetry forbids."], "caution": "The crystal's structure or ground state is in some doubt; see the notes after the results.", "structure": {"cell": {"a": 7.185, "b": 17.278, "c": 7.177}, "sites": [["La", "4c", 0, 0.0779, 0.25], ["La", "4c", 0, 0.4108, 0.25], ["La", "8d", 0.25, 0.25, 0], ["Sn", "4c", 0, 0.889, 0.25], ["C", "4c", 0, 0.2713, 0.25], ["Bi", "4c", 0, 0.61, 0.25]], "relaxed_in": "r²SCAN", "starting_structure": "a calculated one from the Alexandria database"}, "values": {"sites": {"Sn": {"isomer_shift_mm_per_s": 1.84, "quadrupole_splitting_mm_per_s": 0.6, "Vzz_1e21_V_per_m2": -7.24, "asymmetry": 0.16, "Vzz_axis": "along b (towards a neighbouring La)", "contact_hyperfine_field_T": null}}}, "ground_state": {"method": "r²SCAN", "program": "dft", "energy_above_hull_meV_per_atom": 46, "magnetic_order": "ferromagnetic"}, "notes_on_the_results": {"notes": ["At Sn the calculation gives a contact hyperfine field of −3.0 T, counted as positive along the crystal's net spin moment.", "By Löwdin's projections, Sn's valence shell holds 1.43 s and 3.29 p electrons, of which the p orbital along the axis of Vzz holds 1.12 electrons, and the two across it 1.09 each on average. These counts move charge from anions to cations, so they compare only between sites with like neighbours, and to about 0.03 electron. In our tests an imbalance of under 0.2 electron followed the gradient poorly. In a few test crystals an s electron was worth about +3.6 mm/s of shift, and a p electron −0.4.", "The remaining notes are on the crystal's structure and ground state.", "DFT often gives a metal weak moments that the real one lacks, so this one's may not be real."]}, "run_times": {"this_property": ["r²SCAN single point with electric field gradients, 2 runs (14 atoms, spin-polarised): 53 s (200 k-points) and 94 s (480 k-points) on 16 vCPUs (AMD EPYC).", "r²SCAN single point (14 atoms, 200 k-points, spin-polarised): 34 s on 16 vCPUs (AMD EPYC).", "Together these used 48 vCPU-minutes."]}}